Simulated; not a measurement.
{"formula": "PdScTeO6", "space_group": "P4_2nm", "property": "band gap", "method": {"name": "HSE06, without phonons or spin–orbit coupling", "program": "dft", "known_error": "In our one test on a magnet of a 4d or 5d metal HSE06's gap was about 2 eV wider than the measured one, and in 44 magnetic insulators of 3d metals it missed by 0.7 eV on average."}, "notes": ["HSE06 with spin–orbit coupling isn't set up here for magnets.", "Spin–orbit coupling, which is left out, may change this gap.", "The remaining notes are on the crystal's structure and ground state.", "Without a U, r²SCAN can turn an insulating oxide or halide with moments into a metal.", "r²SCAN can give a metal moments that are too large, or that the real one lacks, and can choose the wrong order."], "caution": "Some of these results are doubtful; see the notes after them.", "values": {"band_gap_eV": 0.52, "gap_type": "direct", "valence_top_at": "A", "conduction_bottom_at": "A", "least_direct_gap_eV": 0.52, "band_gap_with_spin_orbit_eV": null, "sizes_of_the_largest_moments_within_atomic_spheres_μB": {"Pd": 0.59, "O": 0.1}}, "structure": {"cell": {"a": 4.727, "c": 9.415}, "sites": [["Pd", "2a", 0, 0, 0], ["Sc", "2a", 0, 0, 0.3268], ["Te", "2a", 0, 0, 0.6641], ["O", "4c", 0.188, 0.188, 0.8203], ["O", "4c", 0.1884, 0.1884, 0.5077], ["O", "4c", 0.2101, 0.2101, 0.1671]], "relaxed_in": "r²SCAN", "starting_structure": "a calculated one from the Alexandria database"}, "ground_state": {"method": "r²SCAN", "program": "dft", "energy_above_hull_meV_per_atom": 52, "band_gap_eV": 0.0, "band_gap_with_spin_orbit_eV": 0.0, "magnetic_order": "ferromagnetic", "kind_of_order_is_decided_in_this_method": false}, "notes_on_the_results": {"notes": ["Both edges belong to the majority spin.", "The valence bands are as high at M, to within 0.01 eV.", "HSE06 can hold up moments and open a false gap in a compound of a 4d or 5d metal that is really a metal, as many ruthenates and molybdates are.", "The structure was relaxed as a metal's, since r²SCAN leaves it no gap.", "The remaining notes are on the crystal's structure and ground state.", "The magnetic order is undecided, since the lowest states are too close to rank with confidence."]}, "run_times": {"this_property": ["HSE06 single point with band energies, 4 runs (18 atoms, 64 k-points, spin-polarised): from 1.9 min (bands at 6 k-points) to 2.5 min (bands at 10 k-points) on 16 vCPUs (AMD EPYC), summing to 8.8 min.", "PBEsol+U single point, 2 runs (18 atoms, 18 k-points, spin-polarised): 11 s each on 4 vCPUs (AMD EPYC).", "PBEsol+U search for the lowest filling of the orbitals (18 atoms, 18 k-points, spin-polarised, light settings): 82 s on 4 vCPUs (AMD EPYC).", "PBEsol+U single point, 4 runs (18 atoms, 18 k-points, spin-polarised): 14 to 20 s each on 4 vCPUs (AMD EPYC), summing to 69 s.", "HSE06 single point with band energies (18 atoms, 64 k-points, bands at 10 k-points, spin-polarised): 5.6 min on 16 vCPUs (AMD EPYC).", "Together these used 4.0 vCPU-hours."]}}